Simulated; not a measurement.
{"formula": "BaYAgSe3", "space_group": "Cmcm", "property": "point defect", "of": {"defect": "Y vacancy"}, "method": {"name": "HSE06 supercell at one k-point, with the atoms held where r²SCAN+rVV10 left them after a search in PBEsol, and corrected for its size", "program": "VASP 6.6.1, with our DFT code for the band gap and the permittivities, and pydefect 0.10.1 for the correction", "known_error": "This sort of defect wasn't checked systematically, but donors' levels deeper than 0.1 eV were 0.3 eV from measured ones on average, and anion vacancies' 0.5 eV; it binds localised holes less deeply than our study in r²SCAN, by up to 2 eV in the widest gaps."}, "notes": ["Charges from +1 to −3 were calculated, in a supercell of 48 atoms whose images lie 9.5 Å apart. There, at one mean-value k-point, away from Γ, VASP relaxed 28 defect structures with PBEsol, and then, with r²SCAN+rVV10, the best at each charge that the defect held. A relaxation stops, often at its first step in the second functional, once it is predicted to gain under 4 meV more in the first or 8 meV in the second, and that gain is counted. One that runs out of steps may have up to 50 meV left. The size correction (after Kumagai and Oba) uses a static permittivity of 12.8 to 16.5 by axis.", "VASP then ran HSE06 on six of the defect's structures and on the perfect cell, with the atoms held. Those are the states that were stable in r²SCAN or might become so, and the hybrid hasn't tested any other charge. The valence-band top is the perfect cell's highest level, moved by r²SCAN's step from its k-point to the true top, and the gap of 2.1 eV is HSE06's by our DFT code.", "At a charge of −1 or above, the vacancy's holes can bond the anions around it in many ways. So further starting structures brought those anions together, or moved one towards the empty site. The most promising new structures, if any, were also relaxed in r²SCAN+rVV10, and count where it finds them clearly lower. A still lower one isn't ruled out.", "The remaining notes are on the crystal's structure and ground state.", "r²SCAN+rVV10 puts Cu's and Ag's filled d levels too high, so such a compound's gap is typically 0.6 to 1.1 eV too narrow, and can close."], "caution": "Some of these results are doubtful; see the notes after them.", "structure": {"cell": {"a": 4.253, "b": 14.098, "c": 10.678}, "sites": [["Ag", "4c", 0, 0.4682, 0.25], ["Ba", "4c", 0, 0.7503, 0.25], ["Y", "4a", 0, 0, 0], ["Se", "4c", 0, 0.0787, 0.25], ["Se", "8f", 0, 0.3629, 0.0494]], "relaxed_in": "r²SCAN+rVV10", "starting_structure": "a measured one from the Crystallography Open Database"}, "values": {"host_band_gap_eV": 2.07, "stable_charges": null, "transition_levels": [{"charges": "+1/0", "above_valence_band_eV": 0.28, "below_conduction_band_eV": 1.79}, {"charges": "0/-2", "above_valence_band_eV": null, "below_conduction_band_eV": null}, {"charges": "-2/-3", "above_valence_band_eV": 0.86, "below_conduction_band_eV": 1.21}]}, "ground_state": {"method": "r²SCAN+rVV10", "program": "our DFT code", "energy_above_hull_meV_per_atom": 0, "magnetic_order": "none"}, "notes_on_the_results": {"notes": ["At a charge of −1 its lowest structure was run only without spin, between two states that have spin. So a lower state there may have been missed, and the level that skips it isn't settled.", "A hybrid can put a charge's structures and spins in another order than r²SCAN+rVV10 does, and tends to favour bonds between anions. So any other one that r²SCAN+rVV10 had relaxed was to be repeated too, if by r²SCAN+rVV10's differences of energy it would come within 0.2 eV of being stable in HSE06, or within 0.8 eV where it has more such bonds than r²SCAN+rVV10's choice. That added three runs, at a charge of +1 and −1. For the charge of −1, a state with one more such bond lies 0.28 eV below the first one that HSE06 ran, and takes its place. r²SCAN+rVV10 had put it 0.23 eV above its own choice.", "As the Fermi level rises through the gap, the defect's charge seems to go from +1 to 0, then −2, then −3. (+1/0) lies 0.28 eV above the valence-band top and 1.79 eV below the conduction-band bottom. (0/−2) isn't settled, and came out 0.51 eV above the valence-band top and 1.56 eV below the conduction-band bottom. It takes more than one electron at once, but there the charge −1 lies 0.01 eV higher, so near that a negative U isn't shown. (−2/−3) lies 0.86 eV above the valence-band top and 1.21 eV below the conduction-band bottom.", "At a charge of −3, its 6 nearest Se (at first 2.89 to 2.92 Å away) move by up to 0.3 Å outwards, and its 4 nearest Ag (at first 3.44 Å away) move about 0.1 Å inwards. At a charge of −2, with one unpaired electron and 68% of the atoms' spin on two Se, its 6 nearest Se (at first 2.89 to 2.92 Å away) move by up to 0.3 Å outwards and 0.1 Å inwards, and its 4 nearest Ag (at first 3.44 Å away) move about 0.1 Å inwards. At a charge of 0, with one unpaired electron and 36% of the atoms' spin on four Se, its 6 nearest Se (at first 2.89 to 2.92 Å away) move by up to 0.7 Å outwards and 0.2 Å inwards, and its 4 nearest Ag (at first 3.44 Å away) move by under 0.05 Å on average, and two Se have formed a bond of 2.46 Å. At a charge of +1, one Se atom nearby moves 2.6 Å, into the empty site, and then has 4 Se at 2.66 to 2.85 Å and 1 Ag at 2.79 Å.", "At a charge of 0 a carrier has a wide orbital, which in so small a cell gains up to 0.10 eV too much by exchange with itself, so it may be bound that much less. With self-interaction taken out, the study in r²SCAN traps a hole 0.98 eV from the valence-band top, at a charge of −2. Methods can differ by half an eV or more on such a carrier, even on one structure.", "No charge more positive than +1 was calculated, though one was stable low in the gap for most such vacancies that we took further, so a level may be missing. At a charge of +1 it has in effect become Se on Y's site beside a vacancy of Se. No barrier to that change was calculated, so a plain vacancy may persist, with other levels. Only the nearest neighbours are listed, so longer bonds may be left out."]}, "run_times": {"this_property": ["Our DFT code, r²SCAN single point, 2 runs (12 atoms): 15 s (48 k-points) and 25 s (144 k-points) on 4 vCPUs (AMD EPYC).", "Our DFT code, r²SCAN single point with band energies (12 atoms, 48 k-points, bands at 52 k-points): 10 s on 16 vCPUs (AMD EPYC).", "Our DFT code, r²SCAN single point with band energies, 2 runs (12 atoms): 11 s (48 k-points, bands at 8 k-points) and 13 s (81 k-points, bands at 4 k-points) on 4 vCPUs (AMD EPYC).", "Our DFT code, HSE06 single point (12 atoms, 48 k-points): 1.8 min on 16 vCPUs (AMD EPYC).", "Our DFT code, r²SCAN DFPT Γ-point phonons, permittivity and Born charges with their ground state (12 atoms, 81 k-points, further k-points of its own for the field's response): 76 s on 16 vCPUs (AMD EPYC).", "pydefect, finite-size charge corrections, 46 runs: 2 to 3 s each on 4 vCPUs, summing to 1.9 min.", "Its runs, timed or not, include those on the perfect crystal, and the semilocal search for the defect's structures."]}}